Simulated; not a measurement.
{"formula": "Cu2ZnGeSe4", "space_group": "I-42m", "property": "cell", "units": {"volume": "Å³ per atom", "a": "Å", "c": "Å"}, "notes": ["A calculated cell leaves out zero-point and thermal expansion, unless its method names them.", "The starting structure is a calculated one from the Materials Project, with 8 atoms in the primitive cell.", "A method without structure_from relaxed the crystal itself. Its time sums all of its runs on this crystal, with any search of magnetic orders. A method with structure_from starts from that ground state, whose runs its time leaves out, and so does one with relaxed_again_from, which then relaxes the crystal by its own method. Runs on elements and free atoms, which many crystals share, are mostly left out too. Machines differ, so like runs' times can differ severalfold. K-points are counted before symmetry."], "calculated": {"the local density approximation": [{"method": "LDA", "program": "our DFT code", "values": {"volume": 20.7, "a": 5.497, "c": 10.961}, "vCPU_hours": 0.26, "longest_run": "Our DFT code, LDA single point with band energies (8 atoms, 245 k-points, bands at 399 k-points): 29 s on 16 vCPUs (AMD EPYC)"}], "GGAs": [{"method": "AM05", "program": "VASP 6.6.1", "values": {"volume": 21.57, "a": 5.569, "c": 11.125}}, {"method": "BLYP", "program": "our DFT code", "values": {"volume": 24.15, "a": 5.78, "c": 11.568}, "vCPU_hours": 0.24, "longest_run": "Our DFT code, BLYP relaxation (8 atoms, 245 k-points, 5 steps): 28 s on 4 vCPUs (AMD EPYC)"}, {"method": "PBE", "program": "VASP 6.6.1", "values": {"volume": 22.64, "a": 5.66, "c": 11.308}}, {"method": "PBE", "program": "our DFT code", "values": {"volume": 22.59, "a": 5.656, "c": 11.296}, "vCPU_hours": 0.27, "longest_run": "Our DFT code, PBE single point with band energies (8 atoms, 245 k-points, bands at 392 k-points): 30 s on 16 vCPUs (AMD EPYC)"}, {"method": "PBEsol", "program": "our DFT code", "values": {"volume": 21.4, "a": 5.558, "c": 11.081}, "vCPU_hours": 0.2, "longest_run": "Our DFT code, PBEsol relaxation (8 atoms, 245 k-points, 5 steps): 22 s on 4 vCPUs (AMD EPYC)"}, {"method": "PBEsol", "program": "VASP 6.6.1", "values": {"volume": 21.43, "a": 5.558, "c": 11.098}}, {"method": "revPBE", "program": "our DFT code", "values": {"volume": 23.22, "a": 5.707, "c": 11.408}, "vCPU_hours": 0.22, "longest_run": "Our DFT code, revPBE relaxation (8 atoms, 245 k-points, 6 steps): 28 s on 4 vCPUs (AMD EPYC)"}, {"method": "RPBE", "program": "our DFT code", "values": {"volume": 23.47, "a": 5.727, "c": 11.453}, "vCPU_hours": 0.4, "longest_run": "Our DFT code, RPBE single point with band energies (8 atoms, 245 k-points, bands at 336 k-points): 59 s on 16 vCPUs (Intel Xeon)"}], "GGAs with dispersion forces": [{"method": "BEEF-vdW", "program": "VASP 6.6.1", "values": {"volume": 23.23, "a": 5.7, "c": 11.442}}, {"method": "optB86b-vdW", "program": "VASP 6.6.1", "values": {"volume": 22.11, "a": 5.611, "c": 11.238}}, {"method": "optB88-vdW", "program": "VASP 6.6.1", "values": {"volume": 22.58, "a": 5.649, "c": 11.322}}, {"method": "PBE+D3", "program": "our DFT code", "values": {"volume": 21.64, "a": 5.576, "c": 11.136}, "vCPU_hours": 0.37, "longest_run": "Our DFT code, PBE+D3 single point with band energies (8 atoms, 245 k-points, bands at 392 k-points): 50 s on 16 vCPUs (Intel Xeon)"}, {"method": "rev-vdW-DF2", "program": "VASP 6.6.1", "values": {"volume": 22.21, "a": 5.619, "c": 11.254}}, {"method": "revPBE+D3", "program": "our DFT code", "values": {"volume": 21.26, "a": 5.54, "c": 11.085}, "vCPU_hours": 0.2, "longest_run": "Our DFT code, revPBE+D3 relaxation (8 atoms, 245 k-points, 5 steps): 24 s on 4 vCPUs (AMD EPYC)"}, {"method": "rVV10", "program": "VASP 6.6.1", "values": {"volume": 23.09, "a": 5.693, "c": 11.396}}, {"method": "vdW-DF-cx", "program": "VASP 6.6.1", "values": {"volume": 21.74, "a": 5.58, "c": 11.171}}, {"method": "vdW-DF2", "program": "VASP 6.6.1", "values": {"volume": 25.04, "a": 5.848, "c": 11.713}}, {"method": "vdW-DF3-opt2", "program": "VASP 6.6.1", "values": {"volume": 22.08, "a": 5.609, "c": 11.231}}], "meta-GGAs": [{"method": "LAK", "program": "VASP 6.6.1", "values": {"volume": 22.95, "a": 5.667, "c": 11.433}}, {"method": "MS2", "program": "VASP 6.6.1", "values": {"volume": 21.49, "a": 5.556, "c": 11.139}}, {"method": "OFR2", "program": "VASP 6.6.1", "values": {"volume": 21.34, "a": 5.545, "c": 11.106}}, {"method": "revTPSS", "program": "VASP 6.6.1", "values": {"volume": 21.8, "a": 5.584, "c": 11.182}}, {"method": "r²SCAN", "program": "our DFT code", "values": {"volume": 21.77, "a": 5.58, "c": 11.187}, "vCPU_hours": 0.14, "longest_run": "Our DFT code, r²SCAN single point with band energies (8 atoms, 245 k-points, bands at 114 k-points): 26 s on 4 vCPUs (AMD EPYC)"}, {"method": "r²SCAN", "program": "VASP 6.6.1", "values": {"volume": 21.76, "a": 5.579, "c": 11.186}}, {"method": "r²SCAN", "program": "ABINIT 10.8.3", "values": {"volume": 21.82, "a": 5.583, "c": 11.201}}, {"method": "r²SCAN+D3", "program": "our DFT code", "values": {"volume": 21.39, "a": 5.545, "c": 11.129}, "vCPU_hours": 0.15, "longest_run": "Our DFT code, r²SCAN+D3 relaxation (8 atoms, 245 k-points, 6 steps): 32 s on 4 vCPUs (Intel Xeon)"}, {"method": "r²SCAN+D4", "program": "our DFT code", "values": {"volume": 21.49, "a": 5.553, "c": 11.153}, "vCPU_hours": 0.14, "longest_run": "Our DFT code, r²SCAN+D4 relaxation (8 atoms, 245 k-points, 5 steps): 28 s on 4 vCPUs (AMD EPYC)"}, {"method": "r²SCAN+rVV10", "program": "our DFT code", "values": {"volume": 21.46, "a": 5.551, "c": 11.144}, "vCPU_hours": 0.2, "longest_run": "Our DFT code, r²SCAN+rVV10 relaxation (8 atoms, 245 k-points, 5 steps): 22 s on 16 vCPUs (Intel Xeon)"}, {"method": "r²SCAN-L", "program": "VASP 6.6.1", "values": {"volume": 22.1, "a": 5.605, "c": 11.256}}, {"method": "SCAN", "program": "VASP 6.6.1", "values": {"volume": 21.64, "a": 5.569, "c": 11.164}}], "hybrid functionals": [{"method": "B3LYP", "program": "our DFT code", "values": {"volume": 23.28, "a": 5.695, "c": 11.484}, "vCPU_hours": 2.5, "longest_run": "Our DFT code, B3LYP relaxation (8 atoms, 75 k-points, 5 steps): 2.1 min on 16 vCPUs (Intel Xeon)"}, {"method": "HSE06", "program": "our DFT code", "values": {"volume": 22.11, "a": 5.601, "c": 11.276}, "vCPU_hours": 1.9, "longest_run": "Our DFT code, HSE06 relaxation (8 atoms, 75 k-points, 4 steps): 1.8 min on 16 vCPUs (AMD EPYC 9R45)"}, {"method": "HSE06+D3", "program": "our DFT code", "values": {"volume": 21.1, "a": 5.515, "c": 11.099}, "vCPU_hours": 2.3, "longest_run": "Our DFT code, HSE06+D3 single point (8 atoms, 75 k-points, spin-polarised): 3.1 min on 16 vCPUs (Intel Xeon)"}, {"method": "HSEsol", "program": "our DFT code", "values": {"volume": 21.3, "a": 5.534, "c": 11.127}, "vCPU_hours": 3.7, "longest_run": "Our DFT code, HSEsol relaxation (8 atoms, 75 k-points, 4 steps): 2.5 min on 16 vCPUs (AMD EPYC)"}, {"method": "PBE0", "program": "our DFT code", "values": {"volume": 22.05, "a": 5.589, "c": 11.293}, "vCPU_hours": 2.7, "longest_run": "Our DFT code, PBE0 single point (8 atoms, 75 k-points, spin-polarised): 4.1 min on 16 vCPUs (Intel Xeon)"}, {"method": "r²SCAN0", "program": "our DFT code", "values": {"volume": 21.68, "a": 5.558, "c": 11.227}, "vCPU_hours": 2.7, "longest_run": "Our DFT code, r²SCAN0 single point (8 atoms, 75 k-points, spin-polarised): 4.2 min on 16 vCPUs (Intel Xeon)"}, {"method": "r²SCANh", "program": "our DFT code", "values": {"volume": 21.72, "a": 5.573, "c": 11.189}, "vCPU_hours": 3.1, "longest_run": "Our DFT code, r²SCANh single point (8 atoms, 75 k-points, spin-polarised): 3.0 min on 16 vCPUs (Intel Xeon)"}]}}